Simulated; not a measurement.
{"formula": "PaBr4", "space_group": "I4_1/amd", "property": "phonon spectrum", "method": {"name": "harmonic phonons by finite displacements in r²SCAN+rVV10", "program": "The DFT code for the forces and phonopy 4.13 for the interpolation, with our own scripts for the force constants and sums", "known_error": "Our tests against measurement had no spectrum whose electrons changed their state."}, "notes": ["Wavevectors q are in the reciprocal axes of the conventional cell.", "The vibrations are calculated without spin–orbit coupling, which can shift them with such heavy atoms.", "The remaining notes are on the crystal's structure and ground state.", "Few compounds of Pa have been made, so a missing competing phase is likelier than usual.", "A partly filled 5f shell has several states in r²SCAN, and a calculation can end in one that is up to 0.1 eV per atom above the lowest, with another gap and another ranking of the magnetic orders.", "r²SCAN puts the filled 5f levels of protactinium too high and the empty ones too low, so the real gap may be much wider than r²SCAN's, as it was by 1.5 to 2 eV in our tests of three dioxides.", "With spin–orbit coupling a gap in r²SCAN+rVV10 is usually too narrow, so it needn't be nearer the real one than the gap without.", "r²SCAN+rVV10 can choose the wrong magnetic order, or give one to a crystal that really has none."], "caution": "Some of these results are doubtful; see the notes after them.", "values": {"has_imaginary_modes": null, "highest_frequency_cm-1": null, "mean_frequency_cm-1": null, "zero_point_energy_meV_per_atom": null, "vibrational_entropy_J_per_K_mol_atoms": null, "isochoric_heat_capacity_J_per_K_mol_atoms": null}, "structure": {"origin_choice": 2, "cell": {"a": 8.846, "c": 7.978}, "sites": [["Pa", "4a", 0, 0.75, 0.125], ["Br", "16h", 0, 0.0621, 0.2012]], "relaxed_in": "r²SCAN+rVV10", "starting_structure": "a measured one from the Crystallography Open Database"}, "ground_state": {"method": "r²SCAN+rVV10", "program": "dft", "energy_above_hull_meV_per_atom": 0, "magnetic_order": "antiferromagnetic"}, "notes_on_the_results": {"notes": ["The spectrum isn't settled, since shifts of the atoms by about 0.003 Å changed the energy or the moments by more than harmonic forces allow.", "So the following numbers, which the forces give all the same, don't count as values. They may be far off, and show neither that the crystal is stable nor that it would distort. They were found by frozen waves at 4 distinct wavevectors, interpolated by phonopy from a superlattice that is at least 14 Å across. The lowest mode is 7i cm⁻¹ at Γ.", "At Γ the optical modes are at 7i, 38 (×2), 46, 50, 56, 65 (×2), 78 (×2), 83, 93 (×2), 111, 112, 123, 124 (×2), 134, 155 (×2), 175, 180, 183 (×2), 195 and 203 cm⁻¹. That is without the field of a longitudinal wave, with which the highest is 204 cm⁻¹. The whole spectrum's top is 212 cm⁻¹.", "On the zone's boundary, where a wave doubles the cell, the lowest mode at each point is 23 cm⁻¹ at q = (1/2, 0, 1/2), 36 cm⁻¹ at q = (1/2, 1/2, 0) and 36 cm⁻¹ at q = (0, 0, 1).", "With every imaginary mode taken as a real one of the same size, the sums over the zone give a mean frequency of 104 cm⁻¹, a zero-point energy of 19.4 meV per atom, and at 298 K an entropy of 46.6 and a heat capacity of 24.3 J/(K·mol of atoms). The lowest gap in the spectrum runs from 144 to 153 cm⁻¹.", "The remaining notes are on the crystal's structure and ground state.", "The ground state's moments on protactinium are the spins alone, without the orbital moments that spin–orbit coupling brings. The real moments on protactinium, and their order, may be quite different, or they may vanish."]}, "run_times": {"this_property": ["r²SCAN+rVV10 single point, 23 runs (spin-polarised): from 64 s (10 atoms, 6×6×6 k-mesh) to 51 min (20 atoms, 108 k-points) on 16 vCPUs (AMD EPYC), summing to 4.8 h.", "PBEsol+U single point, 5 runs (10 atoms, spin-polarised): from 12 s (3×3×3 k-mesh, light settings) to 40 s (5×5×5 k-mesh) on 4 vCPUs (AMD EPYC), summing to 99 s.", "PBEsol+U search for the lowest filling of the orbitals, 2 runs (10 atoms, 2×2×2 k-mesh, spin-polarised, light settings): 6 to 78 s each on 4 vCPUs (AMD EPYC).", "PBEsol+U relaxation (10 atoms, 3×3×3 k-mesh, spin-polarised, 5 steps): 50 s on 4 vCPUs (AMD EPYC).", "PBEsol+U single point with band energies, 3 runs (10 atoms, 5×5×5 k-mesh, spin-polarised): from 43 s (bands at 9 k-points) to 58 s (bands at 37 k-points) on 4 vCPUs (AMD EPYC), summing to 2.4 min.", "PBEsol+U DFPT permittivity and Born charges with their ground state (10 atoms, 45 k-points, 96-point k-mesh for the field's response in a reduced basis, 240-point k-mesh for the sum of the electric susceptibility, spin-polarised): 2.4 min on 16 vCPUs (AMD EPYC).", "phonopy, phonon spectrum and thermal properties from given force constants (10 atoms): 2 s on 4 vCPUs (Intel Xeon).", "Together these used 78 vCPU-hours."]}}